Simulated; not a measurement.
{"material": "amorphous Sn₆₄Ga₂₇Mg₉ oxide", "nominal_atomic_percent": {"Ga": 9.73, "Mg": 3.24, "O": 63.96, "Sn": 23.06}, "how_its_cells_were_made": "The learned potential PET-MAD-S 1.6 cooled 6 melts of about 101 atoms (starting temperature 3400 to 4000 K) at 75 to 89 K/ps, with its pressure corrected to DFT's, to 45% of their starting temperature, and then to 300 K in a few ps. VASP, in r²SCAN+rVV10 without spin, then relaxed each glass's atoms and volume at 0 K. Springs kept the hot anions from pairing. So fast a quench leaves more disorder than a real glass has, and the composition may really crystallise or unmix.", "cell": "Number 3 of 6. One cell's values scatter about the glass's.", "atoms_in_the_cell": {"Ga": 10, "Mg": 3, "O": 64, "Sn": 23}, "structure": {"method": "A learned potential's quench, last relaxed in r²SCAN+rVV10 by our DFT code.", "cubic_cell_side_angstrom": 10.876, "positions_angstrom": {"Ga": [[3.91, 2.56, 3.11], [4.39, 7.04, 10.62], [5.52, 1.49, 5.73], [0.34, 5.62, 7.05], [5.97, 4.56, 5.48], [7.0, 2.62, 3.12], [1.76, 0.1, 9.45], [6.25, 8.92, 2.35], [0.62, 8.76, 1.2], [5.1, 7.12, 4.85]], "Mg": [[8.88, 0.19, 1.57], [1.57, 5.84, 10.38], [3.44, 8.61, 2.39]], "O": [[9.3, 1.68, 0.22], [3.98, 0.54, 5.94], [3.52, 0.52, 10.01], [7.16, 7.43, 1.72], [1.87, 10.08, 7.8], [10.45, 6.78, 5.74], [3.6, 1.31, 1.73], [3.01, 7.3, 3.82], [4.83, 9.71, 1.6], [1.97, 9.69, 1.99], [8.24, 9.58, 9.43], [5.58, 8.43, 10.4], [4.04, 3.86, 1.67], [8.42, 7.83, 4.42], [0.83, 5.37, 3.99], [9.58, 9.14, 1.02], [10.81, 3.06, 3.27], [2.28, 1.79, 3.9], [7.1, 3.45, 1.45], [6.79, 4.31, 3.8], [10.15, 4.4, 0.29], [1.94, 6.44, 6.51], [0.9, 1.59, 8.78], [7.6, 8.55, 6.89], [6.74, 6.25, 5.61], [1.37, 1.53, 0.53], [0.63, 9.86, 10.35], [5.87, 10.1, 8.57], [0.29, 5.73, 8.86], [5.81, 6.48, 8.39], [8.27, 1.39, 3.15], [9.64, 0.38, 7.73], [3.23, 4.12, 4.05], [3.27, 7.12, 1.16], [9.19, 2.53, 5.73], [0.14, 7.8, 2.91], [7.29, 1.84, 8.69], [3.11, 6.85, 9.33], [10.36, 8.47, 7.75], [9.05, 5.34, 7.3], [9.84, 3.28, 8.8], [7.55, 4.28, 9.8], [5.16, 6.25, 3.03], [0.8, 3.81, 6.5], [6.92, 0.25, 6.06], [4.03, 4.45, 8.25], [5.25, 2.78, 10.23], [8.9, 5.79, 2.39], [6.77, 0.55, 0.5], [5.45, 1.86, 3.86], [0.29, 7.33, 0.05], [7.82, 9.75, 2.86], [4.29, 8.1, 6.51], [10.65, 0.32, 2.77], [0.55, 1.02, 5.82], [1.56, 5.2, 1.51], [8.52, 7.05, 9.6], [4.41, 5.6, 5.69], [9.45, 10.25, 5.16], [1.52, 9.2, 5.36], [5.55, 5.64, 0.2], [1.97, 3.73, 10.2], [5.92, 3.07, 6.45], [5.71, 8.79, 4.2]], "Sn": [[10.03, 8.55, 9.72], [10.65, 4.85, 2.24], [1.19, 7.28, 4.67], [10.48, 2.23, 7.24], [9.85, 1.29, 4.34], [1.65, 0.73, 2.31], [9.28, 5.18, 9.32], [8.52, 6.85, 6.18], [7.55, 9.58, 4.93], [3.38, 2.57, 0.11], [6.86, 8.15, 8.85], [3.26, 5.57, 2.54], [9.01, 7.86, 2.51], [1.41, 3.52, 4.64], [0.11, 2.67, 10.36], [0.03, 10.02, 6.64], [5.65, 4.56, 9.31], [3.22, 9.74, 6.42], [7.43, 2.32, 10.6], [6.7, 5.42, 1.99], [7.67, 0.1, 8.01], [5.23, 10.47, 10.57], [3.72, 6.28, 7.48]]}}, "density": {"method": "The volume that VASP's r²SCAN+rVV10 gave after the learned potential's quench.", "known_error": "It was 4% from the measured density (root mean square) in 45 oxide glasses and dense films.", "g_per_cm3": 5.84}, "thermal_conductivity": {"method": "Calculated by the harmonic theory of Allen and Feldman, in r²SCAN+rVV10 without spin, by our plane-wave PAW DFT code. That relaxed the cell's atoms again at its volume, to 0.003 eV/Å, and found its force constants by perturbation theory, at 500 eV and Γ. They were interpolated to 4×4×4 wavevectors, with the long-ranged forces of the Born charges. A mode's diffusivity sums its couplings to the others by the heat flux, and we gave that sum's delta function a Gaussian's standard deviation of 1.1 meV, which is four spacings of the lower half of the modes. The modes have Bose–Einstein statistics, and the structure is frozen at every temperature. Anharmonicity, the long free paths of sound waves, any electrons' heat and a film's interfaces are left out.", "known_error": "It usually reads low, and it failed its check on films. For about 55 bulk oxide glasses at room temperature, it gave a median 0.8 of the measured value, and 0.65 to 1.1 for eight in ten. About a quarter of those were measured as diffusivities, which we multiplied by our own heat capacities. For 19 oxide and nitride films the median was 0.8 too, but that range was 0.5 to 1.6, and it predicted the changes between one laboratory's films no better than assuming none. In–Zn and In–Ga–Zn oxides read 0.45 to 0.75, and no oxide of Hf or Zr could be checked. Other temperatures are nearly unchecked, and the cold values can be much lower still, as Si₃N₄'s was at 100 K.", "at_300_k_w_per_m_k": 0.755, "along_x_y_and_z_at_300_k_w_per_m_k": [0.773, 0.771, 0.721], "by_temperature_w_per_m_k": {"100 K": 0.417, "150 K": 0.551, "200 K": 0.644, "250 K": 0.709, "300 K": 0.755, "400 K": 0.812, "500 K": 0.844, "600 K": 0.863}}, "dielectric_response": {"method": "Perturbation theory in r²SCAN+rVV10 by our DFT code, on a shifted 2×2×2 mesh, with the ions' part from the harmonic modes at Γ. One soft mode can dominate that part in a cell.", "known_error": "These weren't themselves checked against measurements. In 356 oxide cells both constants were a median 2% above those of a method in VASP, whose static constant erred by about 25% against measured oxides. That one was 1.6 to 1.8 times too high for five of nine films with much La or Zr, and only 0.4 to 0.6 of the four highest measured constants, those of Nb₂O₅, SrTa₂O₆, LaLuO₃ and a bismuth borate.", "electronic_dielectric_constant": 3.93, "static_dielectric_constant": 11.8, "mean_born_charges_e": {"Ga": 2.95, "Mg": 2.21, "O": -1.99, "Sn": 3.97}}, "run_times": ["r²SCAN+rVV10 relaxation, perturbation theory with a field and Allen–Feldman sums in our DFT code (100 atoms): 664 s on 16 vCPUs (AMD EPYC)."]}